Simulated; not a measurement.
{"formula": "RuSi", "space_group": "P2_13", "property": "a dopant's or impurity's charge states, levels and formation energy", "of": {"defect": "Se on Si's site"}, "series": ["Guests on Si's site in RuSi (P2_13)", "Se on Si's site in different crystals"], "results": {"r²SCAN": {"method": {"name": "r²SCAN supercell at one k-point, searched from several starting structures in PBEsol, corrected for its size, and set against HSE06's band edges, with the energies of the states that are stable or nearly so from a larger supercell of 160 atoms at four k-points", "program": "VASP 6.6.1 for the supercells and the alignment of the band edges, and our DFT code for the host's permittivities, gap in HSE06 and competing phases, with our own scripts for the search, the relaxations and the size correction", "known_error": "As it's run here, against 16 measured levels of s and p elements on a site (12 in Si or Ge), this method was 0.09 eV off on average, or 7% of the gap (34% at worst), where guessing mid-gap is 31% off. That passed our mark. It gave no value for 2 more. For impurities of all sorts it missed our pass mark in Ge, since it lacked over a fifth of the levels and it often mistook the change from one guest to another: 29 levels were 24% of the gap off on average, and mostly too high. The tests of the method as it's run here weren't blind: the calculation, and our rules for which values count, were refined after results on those cases had been seen, though nothing was fitted to them. Formation energies were checked only for 8 interstitial 3d metals in Si, and were 0.43 eV (16%) from measured ones on average, and mostly too low.", "formation_energies": "They are VASP's, all lowered by 0.02 eV, which is our DFT code's difference from it on single points at a charge of +2, each with its own elements. That is because VASP's PAW files here are lighter."}, "values": {"host_band_gap_in_HSE06_eV": 0.74, "stable_charges": [2, 1, 0], "further_charges_may_be_stable": true, "transition_levels": [{"charges": "+2/+1", "rests_on": "a hydrogen-like model with r²SCAN's band mass", "above_valence_band_eV": 0.7, "below_conduction_band_eV": 0.05, "kind": "shallow donor"}, {"charges": "+1/0", "rests_on": "a hydrogen-like model with r²SCAN's band mass", "above_valence_band_eV": 0.73, "below_conduction_band_eV": 0.01, "kind": "shallow donor"}], "formation_energy_with_fermi_level_at_valence_band_top_eV": {"+2": 1.31, "+1": 2.01, "0": 2.74}, "formation_energy_with_fermi_level_in_mid_gap_eV": 2.05, "growth_for_these_energies": {"favours_the_defect": "most", "chemical_potentials_from_elements_at_0_K_eV": {"Se": -0.78, "Si": -1.32}, "in_equilibrium_with": ["elemental Ru", "solid RuSe₂ from the Materials Project"]}}, "bader_charges": {"method": "Bader's partition of r²SCAN's density in our DFT code, on VASP's structures and spins, in units of e. They are usually much smaller than formal charges.", "by_the_cell's_charge": {"+2": {"guest": -0.23, "atom_that_it_replaces": 0.77, "nearest_neighbours": [{"element": "Ru", "count": 7, "mean_charge": -0.59, "in_the_perfect_crystal": -0.77}]}}}, "second_code": {"method": "Our DFT code repeated the stable states in r²SCAN as single points on VASP's structures and spins, with its own PAW files and its own energies of the elements. It then searched each for a lower electronic state, with the spin free and the atoms held. The structures, the band edges, any change in a larger supercell and any hydrogen-like estimate are taken from the first calculation, so those aren't checked.", "formation_energy_from_the_elements_in_mid_gap": {"VASP_eV": 2.61, "dft_eV": 2.59, "difference_as_percent": -0.7}, "search_by_charge": {"+2": "It found no state more than 0.05 eV lower."}}}, "HSE06": {"method": {"name": "HSE06 supercell at one k-point, with the atoms relaxed from where r²SCAN left them after a search in PBEsol, and corrected for its size, with r²SCAN's changes of energy in a larger supercell of 160 atoms at four k-points", "program": "Our DFT code, after the semilocal runs in VASP 6.6.1, with our own scripts for the search, the relaxations and the size correction", "known_error": "As it's run here, against 18 measured levels of s and p elements on a site (13 in Si or Ge), this method was 0.08 eV off on average, or 9% of the gap (36% at worst), and mostly too high, where guessing mid-gap is 32% off. That passed our mark. For impurities of all sorts it missed our pass mark in Ge, since it lacked over a fifth of the levels and it often mistook the change from one guest to another: 30 levels were 24% of the gap off on average, and mostly too high. The tests of the method as it's run here weren't blind: the calculation, and our rules for which values count, were refined after results on those cases had been seen, though nothing was fitted to them."}, "values": {"host_band_gap_eV": 0.74, "stable_charges": [2, 1, 0], "further_charges_may_be_stable": true, "transition_levels": [{"charges": "+2/+1", "above_valence_band_eV": 0.38, "below_conduction_band_eV": 0.36, "doubt": "One of its states may have a widely spread carrier, so it is less sure"}, {"charges": "+1/0", "above_valence_band_eV": null, "below_conduction_band_eV": null}]}}, "DD-RSH-CAM": {"method": {"name": "DD-RSH-CAM supercell at one k-point, with the atoms relaxed from where r²SCAN left them after a search in PBEsol, and corrected for its size, with r²SCAN's changes of energy in a larger supercell of 160 atoms at four k-points", "program": "Our DFT code, after the semilocal runs in VASP 6.6.1, with our own scripts for the search, the relaxations and the size correction", "known_error": "As it's run here, against 16 measured levels of s and p elements on a site (13 in Si or Ge), this method was 0.10 eV off on average, or 10% of the gap (42% at worst), and mostly too high, where guessing mid-gap is 31% off. That passed our mark. It gave no value for 2 more. For impurities of all sorts it missed our pass mark in Ge, since it lacked over a fifth of the levels and it often mistook the change from one guest to another: 30 levels were 23% of the gap off on average, and mostly too high. The tests of the method as it's run here weren't blind: the calculation, and our rules for which values count, were refined after results on those cases had been seen, though nothing was fitted to them."}, "values": {"host_band_gap_eV": 0.47, "stable_charges": [2, 1, 0], "further_charges_may_be_stable": true, "transition_levels": [{"charges": "+2/+1", "above_valence_band_eV": 0.21, "below_conduction_band_eV": 0.26, "doubt": "One of its states may have a widely spread carrier, so it is less sure"}, {"charges": "+1/0", "above_valence_band_eV": null, "below_conduction_band_eV": null}]}}}, "formation_energy_from_the_elements_in_mid_gap": {"about": "The guest comes from its element at 0 K, and any atom that it replaces returns to its own, so no compound limits their chemical potentials. The Fermi level is in the middle of HSE06's gap, and each method has its own lowest charge there. The elements have r²SCAN's structures and magnetic orders in each method, but for weak moments and moves worth under 0.05 eV, and any change that r²SCAN found in a larger supercell is added in each. Unless it's noted otherwise, the r²SCAN and rev-vdW-DF2 values are VASP's, shifted by our DFT code's difference from it on single points in r²SCAN. The HSE06 value comes from the same code and supercells as its levels, with no dispersion forces. The rev-vdW-DF2 value comes from single points in VASP on r²SCAN's structures and spins, at each charge within 0.5 eV of the lowest in r²SCAN. HSE06's and rev-vdW-DF2's formation energies haven't been checked against measurements.", "r²SCAN": {"program": "VASP, shifted towards our DFT code", "charge": 2, "energy_eV": 2.59}, "HSE06": {"program": "our DFT code", "charge": 2, "energy_eV": 2.83, "by_charge_with_fermi_level_at_valence_band_top_eV": {"+2": 2.09, "+1": 2.47}}, "rev-vdW-DF2": {"program": "VASP, shifted towards our DFT code", "charge": 2, "energy_eV": 2.46}, "agreement": {"on_the_sign": "they agree", "spread_eV": 0.37, "spread_as_percent_of_the_mean_size": 14}}, "explaining_quantities": {"about": "These are for the first supercell, and the charges that came out stable, except those whose energy is only an estimate. Each functional relaxes from the last one's structure, and stops once it's predicted to gain under 8 meV more (16 in r²SCAN, after its first step), so distances may be a few hundredths of an Å off its own minimum, or still the last one's. One k-point can split bonds that should be equal, by as much as 6% for a soft centre in a narrow gap, and so a splitting of that size doesn't show a real distortion. A guest's move off its site may be false too. Orbitals are Kohn–Sham ones at the supercell's one k-point, which misses the band edges, and count from that functional's own valence-band top with no correction for the cell's charge, so they aren't transition levels. The nearest atoms needn't all be bonded.", "host_band_edges_on_r²SCAN's_structure_with_the_mean_potentials_aligned": {"r²SCAN": {"valence_band_top_eV": 0.0}, "HSE06": {"valence_band_top_eV": -0.31, "conduction_band_bottom_eV": 0.43}}, "host_static_permittivity_in_r²SCAN_principal_values": [49.6, 49.6, 49.6], "r²SCAN": {"moments_and_shares": "within VASP's atomic spheres", "nearest_atoms_of_the_replaced_atom_Å": {"Ru": [2.38, 2.41, 2.41, 2.42, 2.69, 2.69, 2.69], "Si": [2.92, 2.92, 2.93, 2.93, 2.93]}, "by_charge": {"+2": {"no_atom_moved_in_this_functional": true, "nearest_atoms_Å": {"Ru": [2.39, 2.4, 2.4, 2.4, 2.72, 2.73, 2.74], "Si": [2.99, 2.99, 3.0, 3.0, 3.01]}, "guest_off_its_site_Å": 0.03, "largest_move_of_a_host_atom_Å": 0.08, "the_cell's_moment_μB": 0, "highest_filled_orbital": {"eV": -0.13, "percent_on_the_guest": 0}, "lowest_empty_orbital": {"eV": 0.22, "percent_on_the_guest": 1}}}}, "HSE06": {"moments_and_shares": "Hirshfeld's and Voronoi's, in our DFT code", "nearest_atoms_of_the_replaced_atom_Å": {"Ru": [2.37, 2.4, 2.4, 2.41, 2.7, 2.71, 2.71], "Si": [2.92, 2.92, 2.93, 2.93, 2.93]}, "by_charge": {"+2": {"nearest_atoms_Å": {"Ru": [2.36, 2.38, 2.38, 2.39, 2.74, 2.74, 2.75], "Si": [3.0, 3.0, 3.0, 3.01, 3.01]}, "guest_off_its_site_Å": 0.02, "largest_move_of_a_host_atom_Å": 0.09, "the_cell's_moment_μB": 0, "highest_filled_orbital": {"eV": -0.2, "percent_on_the_guest": 1}, "lowest_empty_orbital": {"eV": 0.7, "percent_on_the_guest": 1}}, "+1": {"nearest_atoms_Å": {"Ru": [2.37, 2.38, 2.39, 2.39, 2.74, 2.76, 2.76], "Si": [2.99, 2.99, 2.99, 2.99, 3.01]}, "guest_off_its_site_Å": 0.02, "largest_move_of_a_host_atom_Å": 0.08, "the_cell's_moment_μB": 1, "moment_on_the_guest_μB": 0.01, "highest_filled_orbital": {"eV": 0.09, "percent_on_the_guest": 1}, "lowest_empty_orbital": {"eV": 0.73, "percent_on_the_guest": 0}}}}, "DD-RSH-CAM": {"moments_and_shares": "Hirshfeld's and Voronoi's, in our DFT code", "nearest_atoms_of_the_replaced_atom_Å": {"Ru": [2.38, 2.41, 2.41, 2.41, 2.69, 2.7, 2.7], "Si": [2.92, 2.92, 2.93, 2.93, 2.93]}, "by_charge": {"+2": {"nearest_atoms_Å": {"Ru": [2.38, 2.39, 2.39, 2.4, 2.73, 2.74, 2.74], "Si": [2.99, 2.99, 3.0, 3.01, 3.01]}, "guest_off_its_site_Å": 0.02, "largest_move_of_a_host_atom_Å": 0.09, "the_cell's_moment_μB": 0, "highest_filled_orbital": {"eV": -0.15, "percent_on_the_guest": 1}, "lowest_empty_orbital": {"eV": 0.41, "percent_on_the_guest": 1}}, "+1": {"nearest_atoms_Å": {"Ru": [2.38, 2.39, 2.39, 2.4, 2.74, 2.75, 2.75], "Si": [2.99, 2.99, 3.0, 3.0, 3.01]}, "guest_off_its_site_Å": 0.02, "largest_move_of_a_host_atom_Å": 0.09, "the_cell's_moment_μB": 1, "moment_on_the_guest_μB": 0.01, "highest_filled_orbital": {"percent_on_the_guest": 1}, "lowest_empty_orbital": {"eV": 0.44, "percent_on_the_guest": 0}}}}}, "structure": {"host": {"relaxed_in": "r²SCAN", "relaxed_by": "our DFT code", "cell": {"a": 4.705}, "sites": [["Ru", "4a", 0.1206, 0.1206, 0.1206], ["Si", "4a", 0.4124, 0.4124, 0.4124]], "starting_structure": "a calculated one from the Materials Project"}, "defect_in_r²SCAN": {"supercell_vectors_Å": [[0.0, -4.705, -9.41], [-9.41, 0.0, 4.705], [-4.705, 9.41, 0.0]], "the_16_nearest_atoms_from_the_guest_by_charge_Å": {"+2": [["Ru", -1.37, -1.4, -1.38], ["Ru", 2.18, 0.97, -0.16], ["Ru", -0.15, 2.18, 0.99], ["Ru", 0.99, -0.18, 2.19], ["Ru", -2.55, 0.94, -0.16], ["Ru", 0.97, -0.18, -2.54], ["Ru", -0.15, -2.55, 0.98], ["Si", 0.86, 2.39, -1.58], ["Si", -1.58, 0.82, -2.4], ["Si", -1.59, 0.85, 2.39], ["Si", 2.39, -1.6, 0.86], ["Si", 0.84, -2.42, -1.57], ["Si", -2.41, -1.59, 0.84], ["Ru", -1.37, 3.28, -1.38], ["Ru", 3.29, -1.4, -1.37], ["Ru", -1.38, -1.38, 3.3]]}}}, "notes": {"on all the methods": ["Charges from +2 to 0 were calculated, in a supercell of 72 atoms whose images lie 10.5 Å apart. There, at one mean-value k-point, away from Γ, VASP relaxed 15 defect structures with PBEsol, and then, with r²SCAN, the best at each charge that the defect held. A relaxation stops, often at its first step in the second functional, once it is predicted to gain under 4 meV more in the first or 8 meV in the second (16 after its first step), and that gain is counted. One that runs out of steps may have up to 50 meV left. The size correction (after Kumagai and Oba) uses a static permittivity of 50. Across a direct gap of only 0.43 eV that permittivity may be too large, and so the correction too small. Of the structures in PBEsol, 4 began from random distortions, at a charge of +2. Where PBEsol left other forms near the best there, the lowest few were relaxed in r²SCAN too. That stage found no clearly lower state that is counted.", "Only the nearest neighbours are listed, so longer bonds may be left out.", "Every value leaves out spin–orbit coupling, which in r²SCAN narrows the host's gap by 0.07 eV (25%).", "The host was relaxed with its symmetry kept. On a coarser k-mesh that both codes took, VASP's gap with the supercell's PAW files differs from our DFT code's in HSE06 by −0.002 eV (−0.3%), and in DD-RSH-CAM by −0.002 eV (−0.4%).", "DD-RSH-CAM's share of exact exchange comes from the electronic permittivity in r²SCAN, and wasn't made self-consistent. Fitted to the screening in the random-phase approximation on r²SCAN's bands, its inverse range is 1.54 Å⁻¹.", "The search can still miss a lower structure. In 91 settled defects of a random sample, twelve further random starting structures at each charge that they held lowered the least energy at some Fermi level by over 0.1 eV in 11, in r²SCAN's first supercell. The median of those falls was 0.4 eV (17% of the gap), and the largest 1.9 eV. Counting unstable charges too, 27 of 424 states fell by over 0.1 eV. This record's values include no such further random structures.", "To scale any error here, 0.1 eV is 13% of this crystal's gap in HSE06. The tests and other runs of ours that the methods' notes cite mostly used earlier builds of the programs."], "on r²SCAN": ["Aligned by the mean electrostatic potential, HSE06's valence-band top lies 0.31 eV below r²SCAN's, and its conduction-band bottom 0.14 eV above r²SCAN's, whose gap is 0.29 eV with the supercell's settings. Unless it is said below, a deep level stays put while those edges move, so its depth changes by that edge's shift.", "With r²SCAN, VASP also relaxed the states that are stable or nearly so in a larger supercell, of 160 atoms whose images lie 14.1 Å apart, and corrected them likewise. That changed their energies by +0.01 eV at +2. In that cell they and the perfect crystal were last relaxed with four k-points in place of one, which by itself changed their energies by up to 0.01 eV. The results include those changes, while the structures are the first cell's. Any other charge takes the change of the nearest one that was repeated. Counting from the valence-band top, the first cell alone gave (+2/+1) shallow, about 0.045 eV from the conduction-band bottom by a hydrogen-like model; (+1/0) shallow, about 0.011 eV from the conduction-band bottom by a hydrogen-like model.", "The level (+2/+1) is shallow: no deeper state of its electron was found by a search that began in PBEsol, and a hydrogen-like model with a calculated band mass of 2 free-electron masses binds it by roughly 0.045 eV. The level (+1/0) is shallow: no deeper state of its electron was found by a search that began in PBEsol, and a hydrogen-like model with a calculated band mass of 2 free-electron masses binds it by roughly 0.011 eV.", "At a charge of +2, it has 7 Ru at 2.39 to 2.74 Å, where Si had 7 Ru at 2.38 to 2.70 Å.", "No run was made at a negative charge, since the search stops where PBEsol shows no level of the defect's own for more electrons, so such a state isn't ruled out.", "The chemical potentials rest on energies at 0 K in r²SCAN, by our DFT code, of the elements, the host and any competing phases, each relaxed within its symmetry and searched for lower magnetic states in small cells. Those phases were picked from lists of known and predicted crystals by earlier calculations and learned potentials' estimates, so one may have been missed. Unmeasured cells that seem to be only the host with a little of the guest weren't counted."], "on HSE06": ["Our DFT code then relaxed the perfect cell and two of the defect's structures in HSE06, on the same lattice. The perfect cell's atoms moved by up to 0.02 Å, which gained 0.09 eV, and the defect's structures were given the same moves beforehand. The valence-band top and the gap of 0.74 eV are HSE06's by our DFT code for the crystal's own cell, whose atoms were relaxed likewise, but on a k-mesh and with its symmetry kept. That hardly changed the gap.", "A carrier that is widely spread in r²SCAN isn't shown to be localised in the hybrid. Such an electron's level is less sure.", "At each structure's end our DFT code searched for a lower electronic state, with the net spin free. The atoms were held in that search, so it can miss a state that is lower only once they have moved. For the states that count it found none more than 0.03 eV lower.", "With r²SCAN, VASP also relaxed the states that are stable or nearly so in a larger supercell, of 160 atoms whose images lie 14.1 Å apart, and corrected them likewise. That changed their energies by +0.01 eV at +2. In that cell they and the perfect crystal were last relaxed with four k-points in place of one, which by itself changed their energies by up to 0.01 eV. HSE06 wasn't run in that cell, and its energies at those charges are given the same changes. Any other charge takes the change of the nearest one that was repeated.", "As the Fermi level rises through the gap, the defect's charge goes from +2 to +1, then 0. (+2/+1) lies 0.38 eV above the valence-band top and 0.36 eV below the conduction-band bottom. (+1/0) isn't settled: at a charge of 0, a further electron may well be held like the one before it, but this method can't show by how much. It isn't known whether the defect can turn negative.", "Counting from the valence-band top, the study from r²SCAN's energies, in the same gap, has (+2/+1) shallow, about 0.045 eV from the conduction-band bottom by a hydrogen-like model; (+1/0) shallow, about 0.011 eV from the conduction-band bottom by a hydrogen-like model.", "At a charge of +2, it has 7 Ru at 2.36 to 2.75 Å, where Si had 7 Ru at 2.36 to 2.72 Å. At a charge of +1, with one unpaired electron and 66% of the atoms' spin on three Ru, it has 7 Ru at 2.37 to 2.76 Å, where Si had 7 Ru at 2.36 to 2.72 Å.", "The defect's own relaxation in HSE06 gained 0.01 eV at +2 and 0.06 eV at +1.", "The following capture's numbers are only for information, and aren't settled, since a carrier has a wide orbital, which so small a cell confines. At a charge of +1 the defect can capture a hole from the valence-band top, which frees 0.38 eV. The atoms then move, by 1.1 amu^½ Å in mass-weighted distance, and give 0.13 eV to phonons, so the emission peaks at 0.25 eV. Of that relaxation, 0.03 eV is the correction for the cell's size, mostly for the ions' polarisation beyond it. The motion and its forces are only those within the cell. By the forces that set off that motion, the phonons' mean energy is 35 meV, and so the Huang–Rhys factor is 3.7. That makes the band 0.16 eV wide at half its height in the cold, and 0.21 eV at 300 K. The two states' parabolas cross 0.12 eV up, which is the classical barrier to capture without light. Any error in HSE06's gap passes into these energies."], "on DD-RSH-CAM": ["Our DFT code then relaxed the perfect cell and two of the defect's structures in DD-RSH-CAM, on the same lattice. The perfect cell's atoms moved by up to 0.01 Å, which gained 0.03 eV, and the defect's structures were given the same moves beforehand. The valence-band top and the gap of 0.47 eV are DD-RSH-CAM's by our DFT code for the crystal's own cell, whose atoms were relaxed likewise, but on a k-mesh and with its symmetry kept. That hardly changed the gap. DD-RSH-CAM's share of exact exchange falls from 100% at short range to 3% at long range, which is the inverse of the crystal's electronic permittivity, and is half way between at 0.3 Å. Where a band edge is made of d levels whose shell isn't full, DD-RSH-CAM's gap can be far too wide: by 1 to 3 eV in the monoxides from MnO to NiO (Liu et al., 2020, J. Phys.: Condens. Matter 32, 015502). In our tests it is 0.7 eV too wide in TiO₂, whose shell is empty, and in LiCoO₂, whose cobalt has no moment, it is 6.5 eV where HSE06 gives 4.2.", "A carrier that is widely spread in r²SCAN isn't shown to be localised in the hybrid. Such an electron's level is less sure.", "At each structure's end our DFT code searched for a lower electronic state, with the net spin free. The atoms were held in that search, so it can miss a state that is lower only once they have moved. For the states that count it found none more than 0.03 eV lower.", "With r²SCAN, VASP also relaxed the states that are stable or nearly so in a larger supercell, of 160 atoms whose images lie 14.1 Å apart, and corrected them likewise. That changed their energies by +0.01 eV at +2. In that cell they and the perfect crystal were last relaxed with four k-points in place of one, which by itself changed their energies by up to 0.01 eV. DD-RSH-CAM wasn't run in that cell, and its energies at those charges are given the same changes. Any other charge takes the change of the nearest one that was repeated.", "As the Fermi level rises through the gap, the defect's charge goes from +2 to +1, then 0. (+2/+1) lies 0.21 eV above the valence-band top and 0.26 eV below the conduction-band bottom. (+1/0) isn't settled: at a charge of 0, a further electron may well be held like the one before it, but this method can't show by how much. It isn't known whether the defect can turn negative.", "Counting from the valence-band top, the study from r²SCAN's energies, in HSE06's gap of 0.7 eV, has (+2/+1) shallow, about 0.045 eV from the conduction-band bottom by a hydrogen-like model; (+1/0) shallow, about 0.011 eV from the conduction-band bottom by a hydrogen-like model.", "At a charge of +2, it has 7 Ru at 2.38 to 2.74 Å, where Si had 7 Ru at 2.37 to 2.71 Å. At a charge of +1, with one unpaired electron and 51% of the atoms' spin on four Ru, it has 7 Ru at 2.38 to 2.75 Å, where Si had 7 Ru at 2.37 to 2.71 Å.", "The defect's own relaxation in DD-RSH-CAM gained 0.01 eV at +2 and 0.02 eV at +1.", "The following capture's numbers are only for information, and aren't settled, since a carrier has a wide orbital, which so small a cell confines. At a charge of +2 the defect can capture an electron from the conduction-band bottom, which frees 0.26 eV. Its luminescence isn't settled, since with the atoms held the charge of +1 didn't stay on the defect, so these numbers are only for information. The atoms then move, by 0.7 amu^½ Å in mass-weighted distance, and give 0.04 eV to phonons, so the emission peaks at 0.22 eV. They relax too little within the cell for the phonons' energy to be told from noise, but by a classical estimate the band is 0.11 eV wide at half its height at 300 K. As it came, that energy is 24 meV, for a Huang–Rhys factor of 1.7, which is only for information. The two states' parabolas cross 0.29 eV up, which is the classical barrier to capture without light. Any error in DD-RSH-CAM's gap passes into these energies.", "That near the valence-band top, and at so high a charge, (+2/+1) may not lie in the gap at all, given the error of the correction for the cell's size."]}, "run_times": ["HSE06 single point, with a search for lower states, in our DFT code, 2 runs (72 atoms): 328 to 741 s each on 8 vCPUs (AMD EPYC, Intel Xeon).", "HSE06 relaxation, with a search for lower states, in our DFT code, 3 runs (72 atoms): 187 to 1,649 s each on 8 vCPUs (AMD EPYC, Intel Xeon).", "HSE06 band edges of the host in our DFT code (8 atoms): 9 s on 16 vCPUs (AMD EPYC).", "HSE06 relaxation of the host's own cell in our DFT code (8 atoms): 15 s on 8 vCPUs (AMD EPYC).", "HSE06 band edges of the host in our DFT code (8 atoms): 16 s on 8 vCPUs (Intel Xeon).", "DD-RSH-CAM single point, with a search for lower states, in our DFT code, 2 runs (72 atoms): 441 to 949 s each on 8 vCPUs (AMD EPYC, Intel Xeon).", "DD-RSH-CAM relaxation, with a search for lower states, in our DFT code, 3 runs (72 atoms): 166 to 3,892 s each on 8 vCPUs (AMD EPYC, Intel Xeon).", "DD-RSH-CAM band edges of the host in our DFT code (8 atoms): 11 s on 16 vCPUs (AMD EPYC).", "DD-RSH-CAM relaxation of the host's own cell in our DFT code (8 atoms): 20 s on 8 vCPUs (AMD EPYC).", "DD-RSH-CAM band edges of the host in our DFT code (8 atoms): 23 s on 8 vCPUs (AMD EPYC).", "HSE06 single point of a reference in our DFT code, 2 runs (2 to 3 atoms): 9 to 25 s each on 8 vCPUs (AMD EPYC, Intel Xeon).", "r²SCAN single point, with a search for lower states, in our DFT code, 2 runs (72 atoms): 288 to 452 s each on 8 vCPUs (Intel Xeon).", "r²SCAN single point of a reference in our DFT code, 2 runs (2 to 3 atoms): 3 s each on 8 vCPUs (AMD EPYC)."]}